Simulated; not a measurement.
{"series": "Permittivity and gap: Ruddlesden–Popper A₂SnO₄, stress-free", "what_changes": "A", "about": "These values are gathered from the members' own records, and the series may have further members that aren't given here. A pair of members is compared in the methods that have both. The methods disagree on it if two put it in opposite orders, each by more than any stated margin, and it's otherwise too close to tell if one is within that margin. Signs are counted likewise. A percentage is null where the mean size is within the margin. Agreement between methods doesn't show that they're right.", "quantities": [{"quantity": "1000 over the mean static permittivity", "methods_and_checks": ["DFT in VASP at 0 K, in small ordered cells, from structures that the learned potential PET-MAD proposed. Each functional has its own relaxations. A ferroelectric cell's permittivity is that of one frozen domain. So a dopant or strain that makes it more polar can lower it here, and yet raise it at room temperature, by bringing the Curie point nearer. No such permittivity has a check against measurements. Of the checks against measurements that bear on such cells, r²SCAN+rVV10 passed 2 and missed none, as the members' records say."], "members": [{"member": "Ba", "r²SCAN+rVV10": 58.4, "PBEsol": 50.1, "LDA": 54.0}, {"member": "Ca", "r²SCAN+rVV10": 80.8, "PBEsol": 75.0, "LDA": 79.1}, {"member": "Sr", "r²SCAN+rVV10": 68.5, "PBEsol": 67.1, "LDA": 71.0}], "agreement": {"margin": 0.7, "all methods": {"on_each_member's_sign": {"agree": 3, "disagree": 0}, "on_each_pair's_order": {"agree": 3, "disagree": 0}}, "PBEsol against r²SCAN+rVV10": {"on_each_member's_sign": {"agree": 3, "disagree": 0}, "on_each_pair's_order": {"agree": 3, "disagree": 0}, "mean_difference": -5.17, "mean_absolute_difference_as_percent_of_the_mean_size": 7.5, "mean_absolute_difference_in_changes_between_members_as_percent_of_their_mean_size": 30.8}, "LDA against r²SCAN+rVV10": {"on_each_member's_sign": {"agree": 3, "disagree": 0}, "on_each_pair's_order": {"agree": 3, "disagree": 0}, "mean_difference": -1.2, "mean_absolute_difference_as_percent_of_the_mean_size": 4.1, "mean_absolute_difference_in_changes_between_members_as_percent_of_their_mean_size": 30.8}}}, {"quantity": "the permittivity between fields of ±1 MV/cm along the most polarisable axis", "methods_and_checks": ["DFT in VASP at 0 K, in small ordered cells, from structures that the learned potential PET-MAD proposed. Each functional has its own relaxations. For such cells it has no check against measurements."], "members": [{"member": "Ba", "r²SCAN+rVV10": 19.2, "PBEsol": 22.8, "LDA": 21.0}, {"member": "Ca", "r²SCAN+rVV10": 13.1, "PBEsol": 14.0, "LDA": 13.2}, {"member": "Sr", "r²SCAN+rVV10": 16.5, "PBEsol": 16.5, "LDA": 15.6}], "agreement": {"margin": 0.6, "all methods": {"on_each_member's_sign": {"agree": 3, "disagree": 0}, "on_each_pair's_order": {"agree": 3, "disagree": 0}}, "PBEsol against r²SCAN+rVV10": {"on_each_member's_sign": {"agree": 3, "disagree": 0}, "on_each_pair's_order": {"agree": 3, "disagree": 0}, "mean_difference": 1.5, "mean_absolute_difference_as_percent_of_the_mean_size": 9.2, "mean_absolute_difference_in_changes_between_members_as_percent_of_their_mean_size": 59.0}, "LDA against r²SCAN+rVV10": {"on_each_member's_sign": {"agree": 3, "disagree": 0}, "on_each_pair's_order": {"agree": 3, "disagree": 0}, "mean_difference": 0.333, "mean_absolute_difference_as_percent_of_the_mean_size": 5.7, "mean_absolute_difference_in_changes_between_members_as_percent_of_their_mean_size": 44.3}}}, {"quantity": "the gap, in eV", "methods_and_checks": ["DFT in VASP at 0 K, in small ordered cells, from structures that the learned potential PET-MAD proposed. Each functional has its own relaxations, but for the hybrids and any G₀W₀, which are on the r²SCAN+rVV10 structures. Of the checks against measurements that bear on such cells, HSE06 passed 1 and missed none, as the members' records say."], "members": [{"member": "Ba", "r²SCAN+rVV10": 3.49, "PBEsol": 2.81, "LDA": 3.02, "HSE06": 4.48, "dielectric-dependent hybrid": 5.01, "G₀W₀": 4.64}, {"member": "Ca", "r²SCAN+rVV10": 3.78, "PBEsol": 3.07, "LDA": 3.28, "HSE06": 4.85, "dielectric-dependent hybrid": 5.62}, {"member": "Sr", "r²SCAN+rVV10": 3.64, "PBEsol": 2.92, "LDA": 3.17, "HSE06": 4.65, "dielectric-dependent hybrid": 5.39}], "agreement": {"margin": 0.02, "all methods": {"on_each_member's_sign": {"agree": 3, "disagree": 0}, "on_each_pair's_order": {"agree": 3, "disagree": 0}}, "PBEsol against r²SCAN+rVV10": {"on_each_member's_sign": {"agree": 3, "disagree": 0}, "on_each_pair's_order": {"agree": 3, "disagree": 0}, "mean_difference": -0.703, "mean_absolute_difference_as_percent_of_the_mean_size": 19.3, "mean_absolute_difference_in_changes_between_members_as_percent_of_their_mean_size": 13.8}, "LDA against r²SCAN+rVV10": {"on_each_member's_sign": {"agree": 3, "disagree": 0}, "on_each_pair's_order": {"agree": 3, "disagree": 0}, "mean_difference": -0.48, "mean_absolute_difference_as_percent_of_the_mean_size": 13.2, "mean_absolute_difference_in_changes_between_members_as_percent_of_their_mean_size": 10.3}, "HSE06 against r²SCAN+rVV10": {"on_each_member's_sign": {"agree": 3, "disagree": 0}, "on_each_pair's_order": {"agree": 3, "disagree": 0}, "mean_difference": 1.02, "mean_absolute_difference_as_percent_of_the_mean_size": 28.1, "mean_absolute_difference_in_changes_between_members_as_percent_of_their_mean_size": 27.6}, "dielectric-dependent hybrid against r²SCAN+rVV10": {"on_each_member's_sign": {"agree": 3, "disagree": 0}, "on_each_pair's_order": {"agree": 3, "disagree": 0}, "mean_difference": 1.7, "mean_absolute_difference_as_percent_of_the_mean_size": 46.8, "mean_absolute_difference_in_changes_between_members_as_percent_of_their_mean_size": 110.3}}}]}